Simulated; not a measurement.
{"formula": "BaScBSe4", "space_group": "P2_1/m", "property": "large polarons", "method": {"name": "r²SCAN, by Fröhlich's model and Feynman's solution of it, from the band masses, the Born charges and the vibrations at Γ", "program": "dft", "known_error": "In our tests on six simple semiconductors and halides, the electrons' coupling lay within 20% of the value that follows from measurements in five (listed by Devreese, arXiv:cond-mat/0004497) and was half of it in CuCl (whose measured phonon we took from memory), and holes, edges of d or f bands and compounds of Pb, Bi or Po weren't tested."}, "notes": ["Spin–orbit coupling is left out. Where an edge is made of the levels of Se, other than s levels, it can change that carrier's mass severalfold, and the other values change with the mass.", "Masses are in electron masses, at the polar phonons' energy from each band edge, and α is the Fröhlich coupling. The model leaves out short-range forces, which can trap a carrier whatever its α.", "Here k is in the reciprocal vectors of the cell that is given.", "The remaining notes are on the crystal's structure and ground state.", "The gap in r²SCAN is typically 20 to 30% too narrow, by our tests."], "caution": "Some of these results are doubtful; see the notes after them.", "values": {"electron_frohlich_coupling": null, "electron_polaron_binding_meV": null, "electron_polaron_mass_m_e": null, "hole_frohlich_coupling": null, "hole_polaron_binding_meV": null, "hole_polaron_mass_m_e": null, "mean_longitudinal_polar_phonon_meV": null}, "structure": {"cell": {"a": 6.288, "b": 6.702, "c": 8.496, "beta": 108.19}, "sites": [["Ba", "2e", 0.2374, 0.25, 0.4339], ["Sc", "2e", 0.2676, 0.25, 0.9458], ["B", "2e", 0.7139, 0.25, 0.8271], ["Se", "2e", 0.9008, 0.25, 0.6615], ["Se", "2e", 0.9251, 0.25, 0.0651], ["Se", "4f", 0.4979, 0.506, 0.2108]], "relaxed_in": "r²SCAN", "starting_structure": "a calculated one from the Alexandria database"}, "ground_state": {"method": "r²SCAN", "program": "dft", "energy_above_hull_meV_per_atom": 85, "magnetic_order": "none"}, "notes_on_the_results": {"notes": ["A vibration at Γ is imaginary, at 75i cm⁻¹, so the crystal would distort. That vibration's kinetic energy is 79% Se and 19% Sc.", "ε∞ is 6.83. What follows is for the undistorted crystal, and leaves out any vibration that stays imaginary with the long wave's own field. By the others, 1/ε∞ − 1/ε₀, as a mean over directions, is 0.0773. The longitudinal polar modes that screen most lie between 13 and 35 meV. Of all this, only ε∞ counts as a value.", "Electrons, at a point near k = (0.4, 0, −0.07): the conductivity mass is 1.1, and α uses ⟨√m⟩² = 1.1. Summed over the polar modes, α is 1.98, and with a mean phonon of 24 meV the length √(ħ/2mω) is 11.9 Å. The polaron is bound by 49.8 meV, and its mass is 1.6. None of these numbers for the electrons counts as a value, since the crystal would distort.", "Holes, at Γ: the conductivity mass is 0.58, and α uses ⟨√m⟩² = 0.83. Summed over the polar modes, α is 1.71, and with a mean phonon of 25 meV the length √(ħ/2mω) is 13.6 Å. The polaron is bound by 43.4 meV, and its mass is 0.95. With the band's anisotropy, the coupling is taken to add to the polaron's mass as α = 2.46 would in a round band. By direction and band, the masses run from about 0.24 to 3.8 or more, so one mass stands for them only roughly. None of these numbers for the holes counts as a value, since the crystal would distort.", "With so narrow a calculated gap, ε∞ and a light band's mass can be far off, and the polarons' values with them."]}, "run_times": {"this_property": ["r²SCAN DFPT Γ-point phonons, permittivity and Born charges with their ground state (14 atoms, 72 k-points, further k-points of its own for the field's response): 59 s on 16 vCPUs (AMD EPYC).", "r²SCAN single point with band energies, 2 runs (14 atoms, 30 k-points): 9 s (bands at 105 k-points) and 24 s (bands at 197 k-points) on 16 vCPUs.", "r²SCAN single point with band energies (14 atoms, 30 k-points, bands at 1 k-point): 10 s on 4 vCPUs (Intel Xeon).", "Together these used 25 vCPU-minutes."]}}